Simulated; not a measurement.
{"formula": "Ni3Rh4Ir", "space_group": "C2/m", "property": "orbital make-up of the electronic states", "method": {"name": "r²SCAN, with Löwdin's projections of the states", "program": "our DFT code", "known_error": "In our tests on 61 crystals, our DFT code and VASP agreed within 0.05 eV on a centre and 1 point on a share nine times in ten, but another choice of orbitals often changes a share by 10 to 60% of itself, and typically moves a centre by 0.1 eV, or by 0.3 for an early metal's d and 0.7 for a metal's p."}, "notes": ["Our DFT code projects the states on free atoms' orbitals, made orthogonal by Löwdin's method, and our own script averages over energy, so counts and shares are approximate.", "A shell's centre is the mean energy of the middle 80% of its filled states, over all its element's atoms, and its marks are the means around their 10% and 90% points. Its count includes its share of the bonds, so a formally empty shell has one too.", "Energies are from the Fermi level, and states are counted down to −12 eV. A shell may have gaps between its marks, so its centre is a mean and needn't be a level. Weight in a distant band can pull a mark far out, and the centre too.", "Densities of states are of both spins, and are converged to about 5%, except beside narrow peaks and in dips. Those at the Fermi level are averaged over about 0.1 eV, so beside a steep edge they take in its tail.", "The rest of the states lies in shells that aren't named, such as most elements' outer s, or in no orbital, as between the atoms. Most metals' empty p shells aren't projected on, so their neighbours' counts and shares take in part of that weight.", "These states are calculated without spin–orbit coupling, which would split Ir 5d.", "The remaining notes are on the crystal's structure and ground state.", "r²SCAN can give a metal moments that are too large, or that the real one lacks, and can choose the wrong order."], "values": {"filled_shells": {"Ni 3d": {"electrons_per_atom": 8.7, "centre_eV": -2.19, "lower_mark_eV": -4.3, "upper_mark_eV": -0.7}, "Rh 4d": {"electrons_per_atom": 8.2, "centre_eV": -3.08, "lower_mark_eV": -5.6, "upper_mark_eV": -0.6}, "Ir 5d": {"electrons_per_atom": 7.8, "centre_eV": -3.67, "lower_mark_eV": -5.9, "upper_mark_eV": -0.7}}, "states_at_the_fermi_level_per_eV_per_atom": 1.11, "mean_states_per_eV_per_atom_in_ranges_from_the_fermi_level": {"−1.5 to 0 eV": 1.56, "−0.3 to 0 eV": 1.18, "0 to 0.3 eV": 1.07, "0 to 1.5 eV": 0.89}, "shares_at_the_fermi_level_percent": {"Rh 4d": 49, "Ni 3d": 36, "Ir 5d": 10, "the rest": 5}, "states_at_the_fermi_level_per_eV_per_atom_of_its_element": {"Ni 3d": 1.06, "Rh 4d": 1.08, "Ir 5d": 0.88}}, "structure": {"cell": {"a": 8.29, "b": 3.72, "c": 7.452, "beta": 116.9}, "sites": [["Ni", "2a", 0, 0, 0], ["Ni", "4i", 0.4981, 0, 0.2474], ["Rh", "4i", 0.2475, 0, 0.3724], ["Rh", "4i", 0.253, 0, 0.8786], ["Ir", "2c", 0, 0, 0.5]], "relaxed_in": "r²SCAN", "starting_structure": "a calculated one from the Alexandria database"}, "ground_state": {"method": "r²SCAN", "program": "our DFT code", "energy_above_hull_meV_per_atom": 40, "magnetic_order": "ferromagnetic"}, "notes_on_the_results": {"notes": ["Within 1.5 eV of the Fermi level the density of states, per eV and atom and averaged over about 0.1 eV, is highest (1.81) at the lower end of that range. Within 1.5 eV of the Fermi level it is lowest (0.34) at the upper end of that range."]}, "run_times": {"this_property": ["Our DFT code, r²SCAN single point with density of states (8 atoms, 11×11×11 k-mesh, 20×20×20 k-mesh for the density of states, spin-polarised): 3.4 min on 16 vCPUs (AMD EPYC)."]}}